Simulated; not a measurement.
{"material": "amorphous In₆₄Zn₂₂Sn₁₄ oxide", "nominal_atomic_percent": {"In": 26.02, "O": 59.35, "Sn": 5.69, "Zn": 8.94}, "how_its_cells_were_made": "The learned potential PET-MAD-S 1.6 cooled 6 melts of about 100 atoms (starting temperature 3200 to 3400 K) at 70 to 230 K/ps, with its pressure corrected to DFT's, to 45% of their starting temperature, and then to 300 K in a few ps. VASP, in r²SCAN+rVV10 without spin, then relaxed each glass's atoms and volume at 0 K. Springs kept the hot anions from pairing. So fast a quench leaves more disorder than a real glass has, and the composition may really crystallise or unmix.", "cells": 6, "density": {"method": "The volume that VASP's r²SCAN+rVV10 gave after the learned potential's quench.", "known_error": "It was 4% from the measured density (root mean square) in 45 oxide glasses and dense films.", "g_per_cm3": 6.63}, "thermal_conductivity": {"method": "Calculated by the harmonic theory of Allen and Feldman, in r²SCAN+rVV10 without spin, by our plane-wave PAW DFT code. That relaxed each cell's atoms again at its volume, to 0.003 eV/Å, and found its force constants by perturbation theory, at 500 eV and Γ. They were interpolated to 4×4×4 wavevectors, with the long-ranged forces of the Born charges. A mode's diffusivity sums its couplings to the others by the heat flux, and we gave that sum's delta function a Gaussian's standard deviation of 0.98 to 1 meV, which is four spacings of the lower half of the modes. The modes have Bose–Einstein statistics, and the structure is frozen at every temperature. Anharmonicity, the long free paths of sound waves, any electrons' heat and a film's interfaces are left out.", "known_error": "It usually reads low, and it failed its check on films. For about 55 bulk oxide glasses at room temperature, it gave a median 0.8 of the measured value, and 0.65 to 1.1 for eight in ten. About a quarter of those were measured as diffusivities, which we multiplied by our own heat capacities. For 19 oxide and nitride films the median was 0.8 too, but that range was 0.5 to 1.6, and it predicted the changes between one laboratory's films no better than assuming none. In–Zn and In–Ga–Zn oxides read 0.45 to 0.75, and no oxide of Hf or Zr could be checked. Other temperatures are nearly unchecked, and the cold values can be much lower still, as Si₃N₄'s was at 100 K.", "numerical_tests": "In tests on three to fourteen oxide cells each, other k-points, a higher cutoff or HSE06 moved the value at 300 K by under 2%. Twice the atoms moved Al₂O₃'s by 2%, and SiO₂'s by −1 ± 8%. VASP's force constants, with our own sum, agreed within 3% in two cells.", "cautions": ["Some of these results are doubtful; see the notes after them."], "at_300_k_w_per_m_k": 0.793, "its_standard_error_over_the_cells": 0.01, "by_cell_at_300_k_w_per_m_k": {"1": 0.767, "2": 0.743, "3": 0.82, "4": 0.798, "5": 0.808, "6": 0.824}, "thermal_diffusivity_at_300_k_mm2_per_s": 0.314, "by_temperature_w_per_m_k": {"100 K": 0.452, "150 K": 0.59, "200 K": 0.685, "250 K": 0.749, "300 K": 0.793, "400 K": 0.846, "500 K": 0.874, "600 K": 0.89}, "notes_on_the_results": {"cautions": ["In cell 2, the Bragg reflections are near or over our limit for a glass, so there may be some crystalline order."]}}, "minimum_thermal_conductivity": {"method": "Cahill and Pohl's formula, for comparison, with the speeds of sound from Voigt's averages of VASP's r²SCAN+rVV10 elastic constants. For those a learned potential proposed how the ions follow a strain.", "known_error": "For about 75 oxides and nitrides, the value at 300 K was a median 1.0 times the measured one, and 0.7 to 1.6 for eight in ten. Such cells' Young's moduli average about a fifth under the measured ones, so the speeds are probably a tenth low.", "longitudinal_and_transverse_speeds_km_per_s": [5.05, 2.46], "at_300_k_w_per_m_k": 0.9, "at_high_temperature_w_per_m_k": 1.0}, "thermodynamics": {"method": "Our harmonic sums over the same r²SCAN+rVV10 modes of our DFT code, at constant volume.", "known_error": "They weren't checked against measurements. They leave out anharmonicity, expansion, the glass transition and the configurational entropy.", "heat_capacity_j_per_g_k": {"100 K": 0.174, "150 K": 0.251, "200 K": 0.309, "250 K": 0.351, "300 K": 0.381, "400 K": 0.418, "500 K": 0.438, "600 K": 0.45}, "vibrational_entropy_at_300_k_j_per_k_and_mole_of_atoms": 22.3, "zero_point_energy_mev_per_atom": 60.6}, "vibrations": {"method": "Our sums over the same harmonic r²SCAN+rVV10 modes and Allen–Feldman diffusivities of our DFT code, with the cells pooled. A participation ratio is 1 where all atoms share a mode's energy equally.", "known_error": "They weren't checked against measurements. In four cells of various glasses, VASP's wavenumbers agreed within about 5 cm⁻¹ (root mean square). So small a cell describes the lowest band poorly, and overstates a localised mode's participation ratio.", "columns": ["per cent of the modes", "their mean diffusivity in mm²/s", "per cent of the conductivity at 300 K", "their mean participation ratio at Γ", "per cent of the infrared intensity at Γ, by the Born charges of every cell"], "by_wavenumber_per_cm": {"0 to 50": [1.9, 0.832, 6.3, 0.17, 0.2], "50 to 100": [9.8, 0.458, 17.9, 0.29, 1.4], "100 to 150": [12.8, 0.402, 20.0, 0.32, 2.4], "150 to 200": [10.0, 0.378, 14.3, 0.36, 4.7], "200 to 250": [8.9, 0.269, 8.7, 0.36, 5.7], "250 to 300": [6.8, 0.186, 4.4, 0.31, 7.9], "300 to 350": [6.4, 0.212, 4.5, 0.26, 13.6], "350 to 400": [6.7, 0.254, 5.2, 0.25, 15.9], "400 to 450": [6.8, 0.266, 5.2, 0.26, 16.3], "450 to 500": [6.5, 0.262, 4.5, 0.27, 10.4], "500 to 550": [6.7, 0.237, 3.8, 0.25, 7.5], "550 to 600": [6.3, 0.2, 2.8, 0.22, 6.1], "600 to 650": [5.1, 0.149, 1.5, 0.15, 3.9], "650 to 700": [4.0, 0.094, 0.7, 0.1, 2.8], "700 to 750": [1.0, 0.033, 0.1, 0.03, 0.9], "750 to 800": [0.2, 0.014, 0.0, 0.02, 0.2], "800 to 850": [0.1, 0.005, 0.0, 0.01, 0.1]}}, "dielectric_response": {"method": "Perturbation theory in r²SCAN+rVV10 by our DFT code, on a shifted 2×2×2 mesh, with the ions' part from the harmonic modes at Γ. One soft mode can dominate that part in a cell, so these are medians over every cell.", "known_error": "These weren't themselves checked against measurements. In 356 oxide cells both constants were a median 2% above those of a method in VASP, whose static constant erred by about 25% against measured oxides. That one was 1.6 to 1.8 times too high for five of nine films with much La or Zr, and only 0.4 to 0.6 of the four highest measured constants, those of Nb₂O₅, SrTa₂O₆, LaLuO₃ and a bismuth borate.", "electronic_dielectric_constant": 4.46, "static_dielectric_constant": 15.6, "mean_born_charges_e": {"In": 3.26, "O": -2.14, "Sn": 3.98, "Zn": 2.17}}, "notes_on_the_results": {"remarks": ["3 of the 6 melts showed Bragg peaks at first, and ended amorphous only when cooled again, faster."]}, "run_times": ["r²SCAN+rVV10 relaxation, perturbation theory with a field and Allen–Feldman sums in our DFT code, 6 runs (98 to 101 atoms): 631 to 756 s each on 16 vCPUs (AMD EPYC)."]}